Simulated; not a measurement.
{"formula": "CuTi4S8", "space_group": "R-3m", "property": "orbital make-up of the electronic states", "method": {"name": "r²SCAN, with Löwdin's projections of the states", "program": "our DFT code", "known_error": "In our tests on 61 crystals, our DFT code and VASP agreed within 0.05 eV on a centre and 1 point on a share nine times in ten, but another choice of orbitals often changes a share by 10 to 60% of itself, and typically moves a centre by 0.1 eV, or by 0.3 for an early metal's d and 0.7 for a metal's p."}, "notes": ["Our DFT code projects the states on free atoms' orbitals, made orthogonal by Löwdin's method, and our own script averages over energy, so counts and shares are approximate.", "A shell's centre is the mean energy of the middle 80% of its filled states, over all its element's atoms, and its marks are the means around their 10% and 90% points. Its count includes its share of the bonds, so a formally empty shell has one too.", "Energies are from the Fermi level, and states are counted down to −12 eV, or −17 for Ti 3d and S 3p. A shell may have gaps between its marks, so its centre is a mean and needn't be a level. Weight in a distant band can pull a mark far out, and the centre too.", "Densities of states are of both spins, and are converged to about 5%, except beside narrow peaks and in dips. Those at the Fermi level are averaged over about 0.1 eV, so beside a steep edge they take in its tail.", "The rest of the states lies in shells that aren't named, such as most elements' outer s, or in no orbital, as between the atoms. Most metals' empty p shells aren't projected on, so their neighbours' counts and shares take in part of that weight."], "values": {"filled_shells": {"Cu 3d": {"electrons_per_atom": 9.7, "centre_eV": -2.0, "lower_mark_eV": -3.9, "upper_mark_eV": -1.0}, "Ti 3d": {"electrons_per_atom": 2.6, "centre_eV": null, "lower_mark_eV": null, "upper_mark_eV": -0.9}, "S 3p": {"electrons_per_atom": 4.6, "centre_eV": -3.67, "lower_mark_eV": -5.5, "upper_mark_eV": -1.7}}, "states_at_the_fermi_level_per_eV_per_atom": 0.47, "mean_states_per_eV_per_atom_in_ranges_from_the_fermi_level": {"−1.5 to 0 eV": 0.39, "−0.3 to 0 eV": 0.25, "0 to 0.3 eV": 0.57, "0 to 1.5 eV": 0.91}, "shares_at_the_fermi_level_percent": {"Ti 3d": 77, "S 3p": 14, "Cu 3d": 3, "the rest": 6}, "states_at_the_fermi_level_per_eV_per_atom_of_its_element": {"Cu 3d": 0.18, "Ti 3d": 1.19, "S 3p": 0.11}}, "structure": {"cell": {"a": 6.836, "c": 17.998}, "sites": [["Cu", "3a", 0, 0, 0], ["Ti", "3b", 0, 0, 0.5], ["Ti", "9d", 0.5, 0, 0.5], ["S", "6c", 0, 0, 0.2449], ["S", "18h", 0.166, 0.834, 0.0871]], "relaxed_in": "r²SCAN", "starting_structure": "a calculated one from the Alexandria database"}, "ground_state": {"method": "r²SCAN", "program": "our DFT code", "energy_above_hull_meV_per_atom": 71, "magnetic_order": "none"}, "notes_on_the_results": {"notes": ["Part of Ti 3d lies far down, among the s bands, which pull its lower mark down to −8.5 eV, and can pull its centre too, which comes out at −3.59 eV, so neither is given as a value.", "Within 1.5 eV of the Fermi level the density of states, per eV and atom and averaged over about 0.1 eV, is highest (1.78) at +1.30 eV. Within 1.5 eV of the Fermi level it is lowest (0.028) at −0.40 eV.", "The remaining notes are on the crystal's structure and ground state.", "The crystal lies 71 meV per atom above another structure of this formula, one built by analogy with a form of CuZr₄S₈, in space group F-43m."]}, "run_times": {"this_property": ["Our DFT code, r²SCAN single point with density of states (13 atoms, 7×7×7 k-mesh, 12×12×12 k-mesh for the density of states): 18 s on 16 vCPUs (AMD EPYC)."]}}